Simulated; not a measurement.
{"formula": "GeMoTe6", "space_group": "C2/m", "property": "plasma frequency and Fermi velocity", "method": {"name": "r²SCAN+rVV10", "program": "The DFT code and BoltzTraP2 26.3.1", "known_error": "In our tests on 28 metals, its plasma frequencies missed the measured ones by 13% in the median and were mostly too high, most of all in the magnets Fe and FeSn, at 1.7 and 2.6 times the measured."}, "notes": ["BoltzTraP2 interpolated the bands from 6848 irreducible k-points. The sums over the Fermi surface are at 300 K, without spin–orbit coupling. The plasma frequency is Drude's, unscreened. All electrons are taken to have one mean free path λ, which isn't calculated. Correlations that make electrons heavier are left out.", "These are the figures of the magnetic order that is given, and can change much with that order.", "The remaining notes are on the crystal's structure and ground state.", "r²SCAN+rVV10 can give a metal moments that are too large, or that the real one lacks, and can choose the wrong order."], "caution": "The crystal's structure or ground state is in some doubt; see the notes after the results.", "values": {"plasma_frequency_eV": 2.3, "rms_fermi_velocity_1e5_m_per_s": 3.79, "resistivity_times_mean_free_path_1e-16_ohm_m2": 39.0, "lowest_plasma_frequency_eV": 1.17, "highest_plasma_frequency_eV": 2.79, "resistivity_times_mean_free_path_along_best_axis_1e-16_ohm_m2": 28.5, "resistivity_times_mean_free_path_along_worst_axis_1e-16_ohm_m2": 110, "spin_polarisation_of_current_percent": -8}, "structure": {"cell": {"a": 13.926, "b": 3.925, "c": 17.656, "beta": 107.09}, "sites": [["Ge", "4i", 0.2197, 0, 0.4072], ["Mo", "4i", 0.2265, 0, 0.2594], ["Te", "4i", 0.0772, 0, 0.1119], ["Te", "4i", 0.1323, 0, 0.6507], ["Te", "4i", 0.188, 0, 0.8198], ["Te", "4i", 0.3321, 0, 0.9814], ["Te", "4i", 0.3822, 0, 0.5433], ["Te", "4i", 0.4188, 0, 0.7438]], "relaxed_in": "r²SCAN+rVV10", "starting_structure": "a calculated one from the Open Quantum Materials Database"}, "ground_state": {"method": "r²SCAN+rVV10", "program": "dft", "energy_above_hull_meV_per_atom": 67, "magnetic_order": "ferromagnetic", "kind_of_order_is_decided_in_this_method": false}, "notes_on_the_results": {"notes": ["The plasma frequency is 2.79 eV along c, 2.58 along b and 1.17 normal to the bc plane, with a root mean square of 2.30.", "The resistivity times λ is 28.5 × 10⁻¹⁶ Ω m² at 2° from c, 30.4 along b and 110 at 2° from the normal to the bc plane, with a harmonic mean of 39.0.", "The mean plasma frequency is 1.56 eV for the majority spin and 1.69 eV for the minority spin, which add in squares. In these sums the two spins have 0.21 and 0.19 states per eV and atom, with root-mean-square velocities of 3.53 and 4.07 × 10⁵ m/s. With one relaxation time, the current's spin polarisation is 8%, in favour of the minority spin.", "The remaining notes are on the crystal's structure and ground state.", "The magnetic order is undecided, since the lowest states are too close to rank with confidence."]}, "run_times": {"this_property": ["r²SCAN+rVV10 single point with band energies, 27 runs (16 atoms, 216 k-points, spin-polarised): from 49 s (bands at 64 k-points) to 4.8 min (bands at 505 k-points) on 16 vCPUs, summing to 72 min.", "BoltzTraP2, band interpolation and Boltzmann transport, 5 runs (16 atoms, 10 bands): from 2 s (132 irreducible k-points) to 37 s (2,888 irreducible k-points) on 4 vCPUs (Intel Xeon), summing to 54 s.", "BoltzTraP2, band interpolation and Boltzmann transport (16 atoms, 10 bands, 6,848 irreducible k-points): 2.0 min on 32 vCPUs (Intel Xeon).", "Together these used 20 vCPU-hours."]}}